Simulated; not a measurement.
{"formula": "ZrTi2N4", "space_group": "Cmcm", "property": "Raman spectrum", "method": {"name": "harmonic modes at Γ, from force constants by perturbation theory in r²SCAN", "program": "The DFT code, with our own scripts for the modes and their symmetries", "known_error": "In our tests on 8 metals, half of 23 measured Raman lines were met within 2.1%, but three were 13 to 15% off."}, "notes": ["Only a few kinds of bond are examined in naming a mode's motion, so it may also stretch others.", "The lines' areas aren't calculated.", "The k-points can move a metal's low modes far: in our tests a denser mesh raised one by half in one metal, and made a large imaginary one real in another.", "Wavevectors q are in the reciprocal axes of the conventional cell. After ≡ comes the shortest equivalent one."], "caution": "Some of these results are doubtful; see the notes after them.", "structure": {"cell": {"a": 2.979, "b": 9.775, "c": 9.973}, "sites": [["Zr", "4c", 0, 0.1143, 0.25], ["Ti", "8f", 0, 0.3679, 0.0696], ["N", "4a", 0, 0, 0], ["N", "4c", 0, 0.4573, 0.25], ["N", "8f", 0, 0.2681, 0.6177]], "relaxed_in": "r²SCAN", "starting_structure": "a calculated one from the Alexandria database"}, "values": {"lines_allowed_by_symmetry": 18, "strongest_line_cm-1": null, "strongest_line_percent_of_area": null, "strongest_line_efficiency_1e-9_per_cm_per_sr": null, "total_efficiency_1e-9_per_cm_per_sr": null, "lines": [{"frequency_cm-1": 82, "symmetry": "B2g", "kinetic_energy_and_motion": "Ti 100%"}, {"frequency_cm-1": 97, "symmetry": "B1g", "kinetic_energy_and_motion": "Ti 99%"}, {"frequency_cm-1": 135, "symmetry": "B1g", "kinetic_energy_and_motion": "Zr 95%"}, {"frequency_cm-1": 164, "symmetry": "Ag", "kinetic_energy_and_motion": "Zr 80%"}, {"frequency_cm-1": 192, "symmetry": "B3g", "kinetic_energy_and_motion": "Zr 95%"}, {"frequency_cm-1": 246, "symmetry": "B3g", "kinetic_energy_and_motion": "Ti 94%"}, {"frequency_cm-1": 323, "symmetry": "Ag", "kinetic_energy_and_motion": "Ti 95%"}, {"frequency_cm-1": 424, "symmetry": "B3g", "kinetic_energy_and_motion": "Ti 94%"}, {"frequency_cm-1": 431, "symmetry": "B1g", "kinetic_energy_and_motion": "N 96%; stretches Zr–N"}, {"frequency_cm-1": 444, "symmetry": "Ag", "kinetic_energy_and_motion": "N 63%, Ti 22%, Zr 15%; stretches Zr–N"}, {"frequency_cm-1": 471, "symmetry": "Ag", "kinetic_energy_and_motion": "Ti 66%, N 31%"}, {"frequency_cm-1": 474, "symmetry": "B2g", "kinetic_energy_and_motion": "N 100%; stretches Ti–N and Zr–N"}, {"frequency_cm-1": 480, "symmetry": "B3g", "kinetic_energy_and_motion": "N 95%; stretches Ti–N"}, {"frequency_cm-1": 496, "symmetry": "B1g", "kinetic_energy_and_motion": "N 99%; stretches Zr–N and Ti–N"}, {"frequency_cm-1": 562, "symmetry": "Ag", "kinetic_energy_and_motion": "N 99%"}, {"frequency_cm-1": 568, "symmetry": "B3g", "kinetic_energy_and_motion": "N 99%; stretches Ti–N and Zr–N"}, {"frequency_cm-1": 707, "symmetry": "Ag", "kinetic_energy_and_motion": "N 98%; stretches Zr–N and Ti–N"}, {"frequency_cm-1": 710, "symmetry": "B3g", "kinetic_energy_and_motion": "N 94%; stretches Ti–N"}], "optical_modes_by_where_symmetry_allows_them": {"Raman": "6Ag + 4B1g + 2B2g + 6B3g", "infrared": "7B1u + 7B2u + 4B3u", "neither Raman nor infrared": "3Au"}}, "ground_state": {"method": "r²SCAN", "program": "dft", "energy_above_hull_meV_per_atom": 12, "magnetic_order": "none"}, "notes_on_the_results": {"notes": ["In r²SCAN the crystal has no gap, so any laser would be in resonance.", "Its harmonic spectrum, by frozen waves, has a mode of 34i cm⁻¹ at the zone-boundary point q = (1, 0, 0) ≡ (0, 1, 0), so the crystal may distort at 0 K, and all of this is for the undistorted structure.", "The remaining notes are on the crystal's structure and ground state.", "The ground state's bands, in r²SCAN, touch or overlap only slightly, and that functional can close a real gap."]}, "run_times": {"this_property": ["r²SCAN DFPT Γ-point phonons with their ground state (14 atoms, 640 k-points): 32 min on 16 vCPUs (Intel Xeon)."]}}